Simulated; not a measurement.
{"formula": "TlCrO3", "space_group": "Pnma", "property": "orbital make-up of the electronic states", "method": {"name": "r²SCAN+U (U = 1 eV on Cr), with Löwdin's projections of the states", "program": "our DFT code", "known_error": "In our tests on eleven compounds of Cr to Ni, VASP's U, which acts on other orbitals than our DFT code's, gave the d states 1 to 9 points more of the valence edge, in one made the lowest empty state another band's, and moved the d states' centre up by up to 0.4 eV and the anion's p down by up to 0.6 in the five where those were compared, while another choice of orbitals often changes a share by 10 to 60% of itself."}, "notes": ["Our DFT code projects the states on free atoms' orbitals, made orthogonal by Löwdin's method, and our own script averages over energy, so counts and shares are approximate.", "A shell's centre is the mean energy of the middle 80% of its filled states, over all its element's atoms, and its marks are the means around their 10% and 90% points. Its count includes its share of the bonds, so a formally empty shell has one too.", "What a shell has below the lowest energy that is counted, as in the 2s bands of N, O and F, is left out, so its count can be short.", "Energies are from the valence-band top, and states are counted down to −12 eV, or −17 for Tl 6s. A shell may have gaps between its marks, so its centre is a mean and needn't be a level. Weight in a distant band can pull a mark far out, and the centre too.", "The U lowers the filled states of the shell that it acts on and raises the empty ones, so these figures depend on its size.", "The shares of the highest filled and the lowest empty state are means over any states that are degenerate with them. Those within 0.3 eV can differ, since a flatter band nearby can outweigh that state.", "The rest of the states lies in shells that aren't named, such as most elements' outer s, or in no orbital, as between the atoms. Most metals' empty p shells aren't projected on, so their neighbours' counts and shares take in part of that weight.", "These states are calculated without spin–orbit coupling, which would split Tl 6p.", "The remaining notes are on the crystal's structure and ground state.", "In our tests on oxides, the gap in r²SCAN with a U missed measured ones by 0.5 eV on average, and was about as often too wide as too narrow.", "r²SCAN+U can choose the wrong magnetic order, or give one to a crystal that really has none."], "structure": {"cell": {"a": 5.43, "b": 7.675, "c": 5.323}, "sites": [["Tl", "4c", 0.0477, 0.25, 0.4853], ["Cr", "4a", 0, 0, 0], ["O", "4c", 0.4525, 0.25, 0.6068], ["O", "8d", 0.2014, 0.5571, 0.699]], "relaxed_in": "r²SCAN+U (U = 1 eV on Cr)", "starting_structure": "a calculated one from the Materials Project"}, "values": {"filled_shells": {"Tl 6s": {"electrons_per_atom": 0.8, "centre_eV": -5.83, "lower_mark_eV": -7.0, "upper_mark_eV": -1.8}, "Tl 6p": {"electrons_per_atom": 0.7, "centre_eV": -3.87, "lower_mark_eV": -5.8, "upper_mark_eV": -1.3}, "Cr 3d": {"electrons_per_atom": 4.1, "centre_eV": -2.25, "lower_mark_eV": -5.3, "upper_mark_eV": -0.3}, "O 2p": {"electrons_per_atom": 5.0, "centre_eV": -3.21, "lower_mark_eV": -5.8, "upper_mark_eV": -1.2}}, "shares_within_0.3_eV_of_the_valence_band_top_percent": {"Cr 3d": 55, "O 2p": 39, "Tl 6p": 2, "Tl 6s": 1, "the rest": 2}, "shares_within_0.3_eV_of_the_conduction_band_bottom_percent": {"O 2p": 42, "Tl 6s": 28, "Cr 3d": 4, "Tl 6p": 3, "the rest": 24}, "shares_of_the_highest_filled_state_percent": {"Cr 3d": 48, "O 2p": 48, "Tl 6p": 1, "the rest": 3}, "shares_of_the_lowest_empty_state_percent": {"O 2p": 40, "Tl 6s": 27, "Cr 3d": 5, "Tl 6p": 1, "the rest": 27}}, "ground_state": {"method": "r²SCAN+U", "program": "our DFT code", "energy_above_hull_meV_per_atom": 50, "magnetic_order": "antiferromagnetic"}, "run_times": {"this_property": ["Our DFT code, r²SCAN+U single point with density of states (20 atoms, 144 k-points, 880-point k-mesh for the density of states, spin-polarised): 1.7 min on 16 vCPUs (AMD EPYC)."]}}